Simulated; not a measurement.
{"formula": "InAlP2", "space_group": "I-42d", "property": "the band gap in LAK, TASK, mTASK or HLE17, semilocal stand-ins for a hybrid", "method": {"name": "a meta-GGA made for gaps, starting from the crystal as relaxed in r²SCAN", "program": "VASP 6.6.1", "settings": {"functional": "HLE17"}, "run_in": "HLE17", "in_general": "Each meta-GGA is self-consistent on the ground state's structure and magnetic order, without spin–orbit coupling. Against measured gaps, our mean signed errors for s–p semiconductors and for insulators over 4.5 eV were: TASK +0.1 and −0.5 eV, mTASK +0.4 and +0.5, LAK −0.2 and −2.4, HLE17 −0.3 and −1.7, and r²SCAN −0.6 and −2.5. All were low for oxides with empty d shells, and TASK averaged −0.7 in oxides and fluorides. VASP gives the levels, and our own scripts find the band edges. Any check in GPAW calls Libxc through a wrapper of our own for LAK and HLE17, and makes some of its PAW files afresh.", "caveats": ["HLE17's authors scaled its exchange and correlation empirically, partly to match semiconductors' measured band gaps, and this crystal may have been among those used.", "The real crystal is zinc blende with In and Al at random. This is an ordered model of it, of the chalcopyrite type."]}, "values": {"band_gap_in_HLE17_in_eV": 2.22, "excess_of_the_least_direct_gap_over_the_band_gap_in_HLE17_in_eV": 0}, "structure": {"cell": {"a": 5.691, "c": 11.327}, "sites": [["In", "4a", 0, 0, 0], ["Al", "4b", 0, 0, 0.5], ["P", "8d", 0.2773, 0.25, 0.125]], "relaxed_in": "r²SCAN", "starting_structure": "a calculated one from the Alexandria database"}, "notes_on_the_results": {"notes": ["Band gap in HLE17, by VASP, on the structure that r²SCAN gave: 2.22 eV, direct, at Γ.", "Band gap in r²SCAN itself, by our DFT code in the ground state: 2.00 eV, direct, at Γ."]}, "run_times": {"this_calculation": ["VASP, HLE17 ground state and band-edge search (8 atoms, 75 k-points): 87 s on 16 vCPUs (Intel Xeon)."]}}